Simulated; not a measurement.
{"what": "The passage of one Si atom through graphene with no defect.", "series": ["Non-metal atoms through graphene with no defect (the atom changes)", "Si atoms through openings in graphene (the opening changes)", "Si atoms through sheets with no defect (the sheet changes)"], "method": "Plane-wave PAW DFT in VASP 6.6.1, with Gaussian smearing of 0.05 eV, and a correction of the energy for the cell's dipole. Structures, and every value that names no other method, are from r²SCAN+rVV10 on a shifted 2×2 k-mesh, at its own lattice constant. Structures, paths and vibrations are on quicker settings (450 eV, coarser grids and softer datasets), and the values under energies are single points at 500 eV. At each minimum and top the next lower total moment was tried too. So was the next higher, if the free guest and the empty sheet have that much, if moments were opposed, or if the gap for turning a spin was under 1.2 eV. Where a low-lying state had two or more unpaired electrons on separate atoms, one start with those opposed was tried as well. The values of HSE06+D3(BJ), rev-vdW-DF2, RPBE+D3(0) are single points at those structures, from r²SCAN+rVV10's lowest spin state and any of another total within 0.4 eV, and not their own minima or saddles. D3 is added by the library dftd3, with no three-body term. Each value under energies includes the change that r²SCAN+rVV10 gave on a shifted 4×4 k-mesh. The periodic cell is neutral, with one guest, and the sheet free-standing, with no substrate or field. Spin is collinear, with no spin–orbit coupling. Energies are static, with no zero-point or thermal terms, except where they say so.", "search": "The learned potential PET-MAD-S 1.6 proposed the structures: it dropped the atom on up to ten spots of each face (or of one, where they're alike) and put it at 16 random places in the sheet, all within 2.3 Å of the cell's middle, and relaxed 2 ways through, of which 1 had its minima relaxed in DFT. The minima and tops given here were then relaxed in r²SCAN+rVV10, with every atom free and the cell fixed, by our own optimiser. A hop's images were roughly relaxed across it, each with a spring to its proposed place, and its saddle was then converged with no spring. A saddle's order was tested only in the guest's own vibrations. The atom was also dropped on any of the usual sites that those lacked in r²SCAN+rVV10 itself, and straight over the potential's best landing if that lay within the sheet and no other drop had reached it. The path is the lowest over all those hops, which may be joined through copies by symmetry. Hops that looked far lower than the highest weren't climbed. No path was tried on which the atom stays behind in place of one of the sheet's, or carries one away, so a lower route may exist.", "lab_check": "This kind missed its only measured barrier: r²SCAN+rVV10 gives 4.2 eV for H through flat graphene, four times the 1.0 eV that one lab infers for it (Sun et al., arXiv:1912.09220), perhaps of another process. H's binding to graphene is within 3% of a value inferred from its lifetime on graphite, and Si's bond in graphene's vacancy within 4% of its imaged length. Six of seven observed sites or moments are right. The exception is H on h-BN, which is seen on B in a thin film, and here rests unbonded. Nothing is checked for the chalcogenides, or for a barrier at a defect.", "known_errors": "The search can miss a lower path or minimum. Two random cases that were searched again, harder and from another seed, gave the same within 1 meV, which is too few to say how often. The cell's size is still untested for atoms. The other functionals are at the main one's lattice constant, so part of their spread is strain. In graphene and h-BN, RPBE gains about 0.8 eV for each Å by which the sheet's bonds lengthen in all, which can be most of a low barrier, and rev-vdW-DF2 a third of that. ", "definitions": "A minimum counts if the guest has pulled none of the sheet's atoms from its place, or else only where no other was found. A landing is the lowest such one that an atom dropped from that side relaxed into, which can lie within the sheet, or any lower one on the paths at over 0.5 Å from the middle on that side, if the way from there has the same top. A barrier is the path's top over that landing, so it leaves out the energy to get away again afterwards. The binding energy is the free atom's and the empty sheet's, less that of the deepest minimum that counts, which needn't lie on the path. A height is over the sheet's middle plane, as that lies about the atom. ", "empty_sheet": {"cell": "C72", "lattice_constant_A": 2.456, "faces_are_alike": true, "widest_straight_channel_radius_to_the_nuclei_A": 1.42, "buckling_A": 0.02, "cell_moment_muB": 0}, "free_atom_moment_muB": {"r²SCAN+rVV10": 2.0, "HSE06+D3(BJ)": 2.0, "rev-vdW-DF2": 2.0, "RPBE+D3(0)": 2.0}, "outcome": "In r²SCAN+rVV10 the top lies 6.0 eV over the free atom, so a landed atom leaves the sheet more easily than it passes, unless leaving has as high a barrier, which wasn't calculated. In r²SCAN+rVV10 the cell's moment is 2 μB at the upper landing and 0 at the top, so the barrier assumes that the spin changes freely on the way.", "energies": {"barrier_from_above_eV": {"r²SCAN+rVV10": 6.59, "HSE06+D3(BJ)": 6.99, "rev-vdW-DF2": 6.33, "RPBE+D3(0)": 6.04}, "binding_energy_eV": {"r²SCAN+rVV10": 0.57, "HSE06+D3(BJ)": 0.54, "rev-vdW-DF2": 0.68, "RPBE+D3(0)": 0.43}, "top_over_the_free_atom_eV": {"r²SCAN+rVV10": 6.02, "HSE06+D3(BJ)": 6.45, "rev-vdW-DF2": 5.65, "RPBE+D3(0)": 5.6}}, "agreement": {"barrier_from_above": "The 4 functionals span 0.95 eV (14% of r²SCAN+rVV10's value), and agree on the sign.", "binding_energy": "The 4 functionals span 0.25 eV (44% of r²SCAN+rVV10's value), and agree on the sign.", "top_over_the_free_atom": "The 4 functionals span 0.85 eV (14% of r²SCAN+rVV10's value), and agree on the sign."}, "the_guest's_vibrations_per_cm": {"about": "Harmonic, and negative where imaginary. The sheet is held still, so the top's lowest, which is taken as the one along the path, can be real. Those under about 100, or 200 for H, are within the noise.", "at_the_landing_from_above": [90, 114, 175], "at_the_top": [178, 403, 485]}, "what_zero_point_energy_would_add_to_the_barrier_eV": 0.03, "rates": {"about": "Passages a second of an atom at the upper landing, by harmonic transition-state theory with no tunnelling: the prefactor times exp(−barrier/kT). The prefactor has only the guest's own vibrations and zero-point energy, with the sheet held still and soft or imaginary modes taken as at least 50 cm⁻¹, so it's rough, by a factor of ten or more. It leaves out getting away on the far side, and the atom's leaving, pairing or etching the sheet by easier ways.", "at_25_C": {"log10_of_the_prefactor_per_s": 11.3, "log10_of_the_rate_per_s": {"r²SCAN+rVV10": -100.1, "HSE06+D3(BJ)": -106.9, "rev-vdW-DF2": -95.7, "RPBE+D3(0)": -90.8}, "spread_in_decades": 16.1}, "at_400_C": {"log10_of_the_prefactor_per_s": 11.4, "log10_of_the_rate_per_s": {"r²SCAN+rVV10": -37.9, "HSE06+D3(BJ)": -40.9, "rev-vdW-DF2": -36.0, "RPBE+D3(0)": -33.8}, "spread_in_decades": 7.1}}, "landing_from_above": {"height_A": 2.23, "nearest_neighbours_A": {"C": [2.25, 2.25]}, "moment_in_the_guest's_paw_sphere_muB": 0.44, "guest_bader_charge_e": 0.34, "largest_move_of_a_sheet_atom_A": 0.21, "cell_moment_muB": {"r²SCAN+rVV10": 2.0, "HSE06+D3(BJ)": 2.0, "rev-vdW-DF2": 2.0, "RPBE+D3(0)": 2.0}}, "top_of_the_path": {"height_A": -1.28, "nearest_neighbours_A": {"C": [1.82, 1.82, 1.97]}, "moment_in_the_guest's_paw_sphere_muB": 0.18, "guest_bader_charge_e": 1.95, "largest_move_of_a_sheet_atom_A": 1.89, "sheet_bonds_opened": ["C–C from 1.42 to 2.66 Å", "C–C from 1.42 to 2.46 Å"], "cell_moment_muB": 0, "largest_opposed_moments_in_the_atoms'_spheres_muB": {"r²SCAN+rVV10": [0.36, -0.18], "HSE06+D3(BJ)": [0.36, -0.19], "rev-vdW-DF2": [0.18, -0.09], "RPBE+D3(0)": [0.24, -0.12]}, "energy_of_deforming_the_sheet_alone_eV": 12.91}, "path": {"about": "From above to below, in r²SCAN+rVV10 on the quicker settings and the coarser mesh. Energies count from the landing from above, and the images' include the smearing's entropy. Images are only roughly relaxed, on springs, and can lie a few per cent over a saddle. Of two humps in a hop that mirror each other only one was climbed.", "steps": [{"minimum_eV": 0.0, "height_A": 2.23, "nearest_neighbours_A": {"C": [2.25, 2.25]}}, {"hop": "climbed", "top_eV": 6.51, "images_height_A": [2.23, 2.04, 1.76, 1.5, 1.3, 1.1, 0.79, 0.52, 0.19, -0.14, -0.52, -0.83, -1.06, -1.28, -1.42, -1.64, -1.89, -2.04, -2.1, -2.19, -2.24, -2.25, -2.23], "images_eV": [0.0, 0.14, 0.65, 1.6, 4.26, 5.21, 5.37, 5.48, 5.65, 5.93, 6.16, 6.18, 6.21, 6.51, 5.97, 3.2, 0.96, 0.48, 0.39, 0.18, 0.09, 0.05, 0.0], "images_cell_moment_muB": [2.0, 2.0, 1.0, 0.0, 0.0, 0.0, 0.0, 0.0, 2.0, 2.0, 2.0, 2.0, 2.0, 0.0, 0.0, 0.0, 0.0, 0.0, 0.0, 2.0, 2.0, 2.0, 2.0]}, {"minimum_eV": 0.0, "height_A": -2.23, "nearest_neighbours_A": {"C": [2.25, 2.25]}}]}, "structures": {"about": "Cartesian positions in Å, from r²SCAN+rVV10, of the guest and then of 24 of the sheet's atoms about its way.", "cell": [[14.737, 0.0, 0.0], [-7.368, 12.762, 0.0], [0.0, 0.0, 14.0]], "empty": ["C 0.00 1.42 0.00", "C 1.23 0.71 0.01", "C 0.00 2.84 0.00", "C 2.46 -2.84 0.00", "C 1.23 -0.71 0.01", "C 2.46 -1.42 0.01", "C 2.46 1.42 0.01", "C 3.68 -0.71 0.01", "C -3.68 -3.55 0.00", "C -4.91 -1.42 0.00", "C -3.68 0.71 0.00", "C -1.23 -4.96 0.00", "C -2.46 -2.84 0.00", "C -1.23 -3.55 0.00", "C -3.68 -0.71 0.00", "C -2.46 -1.42 0.00", "C -2.46 1.42 0.00", "C -1.23 0.71 0.00", "C -2.46 2.84 -0.01", "C 1.23 -4.96 0.00", "C 0.00 -2.84 0.01", "C 1.23 -3.55 0.00", "C -1.23 -0.71 0.00", "C 0.00 -1.42 0.01"], "landing_from_above": ["Si -0.62 -1.06 2.35", "C 0.00 1.43 0.04", "C 1.23 0.71 0.04", "C 0.00 2.84 -0.01", "C 2.46 -2.84 0.05", "C 1.24 -0.70 0.10", "C 2.46 -1.41 0.05", "C 2.46 1.42 -0.01", "C 3.69 -0.71 0.01", "C -3.69 -3.55 -0.01", "C -4.92 -1.42 0.01", "C -3.68 0.71 0.05", "C -1.23 -4.97 -0.01", "C -2.46 -2.84 0.04", "C -1.23 -3.55 0.04", "C -3.69 -0.71 0.05", "C -2.47 -1.43 0.10", "C -2.46 1.42 0.05", "C -1.23 0.73 0.10", "C -2.46 2.84 0.01", "C 1.23 -4.97 0.01", "C 0.00 -2.85 0.10", "C 1.23 -3.55 0.05", "C -1.24 -0.70 0.22", "C 0.01 -1.43 0.22"], "top_of_the_path": ["Si -1.34 -1.86 -1.91", "C 0.06 1.53 -0.35", "C 1.30 0.82 -0.24", "C 0.01 2.88 0.07", "C 2.39 -2.82 -0.45", "C 1.41 -0.52 -0.66", "C 2.49 -1.39 -0.37", "C 2.49 1.46 0.18", "C 3.69 -0.71 -0.01", "C -3.75 -3.62 0.31", "C -4.92 -1.46 0.00", "C -3.65 0.66 -0.48", "C -1.25 -5.03 0.19", "C -2.57 -2.98 -0.08", "C -1.31 -3.68 -0.19", "C -3.70 -0.81 -0.39", "C -2.59 -1.68 -0.59", "C -2.42 1.44 -0.58", "C -1.11 0.94 -0.92", "C -2.45 2.83 -0.23", "C 1.17 -4.97 -0.20", "C -0.21 -3.05 -0.83", "C 1.12 -3.57 -0.56", "C -0.75 -0.15 -1.74", "C 0.41 -0.78 -1.54"]}, "run_times": ["r²SCAN+rVV10 relaxations of the perfect sheet's unit in VASP, at eight lattice constants (2 atoms): 292 s on 8 vCPUs (AMD EPYC).", "r²SCAN+rVV10 relaxation in VASP, with any trials of other spin states, 6 runs (72 to 73 atoms): 331 to 10,847 s each on 16 vCPUs (AMD EPYC, Intel Xeon).", "a search for resting places and paths, by the learned potential PET-MAD-S 1.6 (73 atoms): 381 s on 8 vCPUs (AMD EPYC).", "r²SCAN+rVV10 relaxation of one image across its path, in VASP, 35 runs (73 atoms): 1,103 to 6,371 s each on 16 vCPUs (AMD EPYC, Intel Xeon).", "r²SCAN+rVV10 search for the lowest crossing of two spin states, in VASP, 2 runs (73 atoms): 18,323 to 18,624 s each on 16 vCPUs (AMD EPYC, Intel Xeon).", "r²SCAN+rVV10 search for a saddle in VASP, which didn't settle (73 atoms): 25,633 s on 16 vCPUs (AMD EPYC).", "r²SCAN+rVV10 search for a saddle in VASP, with the guest's vibrations and any trials of other spin states there, 2 runs (73 atoms): 3,490 to 7,747 s each on 16 vCPUs (AMD EPYC).", "single points in VASP, with any trials of other spin states, by r²SCAN+rVV10, rev-vdW-DF2, RPBE+D3(0), 3 runs (72 to 73 atoms): 2,871 to 10,963 s each on 16 vCPUs (AMD EPYC, Intel Xeon).", "single points in VASP, with any trials of other spin states, by r²SCAN+rVV10, HSE06+D3(BJ), 3 runs (72 to 73 atoms): 2,359 to 8,552 s each on 32 vCPUs (AMD EPYC, Intel Xeon).", "single points in VASP, with any trials of other spin states, by r²SCAN+rVV10 (72 atoms): 6,999 s on 16 vCPUs (AMD EPYC).", "the guest's vibrations by finite differences, in r²SCAN+rVV10, in VASP (73 atoms): 1,407 s on 16 vCPUs (AMD EPYC).", "single points in VASP, with any trials of other spin states, by r²SCAN+rVV10, rev-vdW-DF2, RPBE+D3(0) (1 atoms): 624 s on 8 vCPUs (AMD EPYC).", "single points in VASP, with any trials of other spin states, by r²SCAN+rVV10, HSE06+D3(BJ) (1 atoms): 360 s on 8 vCPUs (AMD EPYC).", "single points in VASP, with any trials of other spin states, by r²SCAN+rVV10 (1 atoms): 328 s on 8 vCPUs (AMD EPYC)."]}